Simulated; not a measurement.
{"formula": "SrGdCuTe2Se", "space_group": "Cmcm", "property": "magnetic ordering temperature, exchange couplings and magnons", "method": {"name": "r²SCAN+rVV10 fit to collinear orders' energies, with a classical Monte Carlo", "program": "The DFT code and UppASD 6.0.2", "known_error": "Our tests had too few crystals with such spins to give its error."}, "notes": ["These values belong to the calculated collinear order, which may well not be the real one, and another order would have others.", "The couplings are from the energies of collinear orders, with the relaxed crystal held. 12 runs were made, in cells of up to 24 atoms. The k-meshes have 32 to 81 points.", "The Curie–Weiss temperature is much rougher than an ordering temperature, and can have the wrong sign where couplings compete.", "A coupling's neighbours are the number of such pairs that an atom of its first site has, on average.", "With the same couplings, quantum spins S would have mean-field and Curie–Weiss temperatures (S + 1)/S times as large as these classical ones.", "The model leaves out the spins' dipolar energy, which matters where they order at a few kelvin.", "The values leave out spin–orbit coupling.", "The remaining notes are on the crystal's structure and ground state.", "Without spin–orbit coupling, a narrow gap in r²SCAN+rVV10 of a compound of Sb, Te, Hg or Tl can be too wide as well as too narrow.", "With spin–orbit coupling a gap in r²SCAN+rVV10 is usually too narrow, so it needn't be nearer the real one than the gap without.", "r²SCAN+rVV10 can choose the wrong magnetic order, or give one to a crystal that really has none."], "caution": "Some of these results are doubtful; see the notes after them.", "values": {"neel_temperature_K": 1.5, "mean_field_temperature_K": 3.1, "curie_weiss_temperature_K": -2.1, "model_keeps_the_order": true, "magnon_bandwidth_meV": 0.26, "fastest_magnon_speed_km_per_s": 0.16, "mean_spins_with_what_they_induce_μB": {"Gd": 7.0}, "chief_couplings": [{"pair": "Gd–Gd", "distance_Å": 4.27, "neighbours": 2, "spins": "parallel", "J_meV": 0.06}, {"pair": "Gd–Gd", "distance_Å": 5.41, "neighbours": 2, "spins": "opposed", "J_meV": -0.22}, {"pair": "Gd–Gd", "distance_Å": 6.89, "neighbours": 4, "spins": "opposed", "J_meV": -0.06}]}, "structure": {"cell": {"a": 4.273, "b": 14.283, "c": 10.814}, "sites": [["Sr", "4c", 0, 0.2688, 0.25], ["Gd", "4a", 0, 0, 0], ["Cu", "4c", 0, 0.5259, 0.25], ["Te", "8f", 0, 0.3541, 0.5666], ["Se", "4c", 0, 0.93, 0.25]], "relaxed_in": "r²SCAN+rVV10", "starting_structure": "a calculated one from the Open Quantum Materials Database"}, "ground_state": {"method": "r²SCAN+rVV10", "program": "dft", "energy_above_hull_meV_per_atom": 6, "magnetic_order": "antiferromagnetic", "kind_of_order_is_decided_in_this_method": false}, "notes_on_the_results": {"notes": ["They are fitted to E = −Σ J e·e over pairs of unit vectors, so a positive J favours parallel spins. There are 4 couplings, out to 7.5 Å, which take in those of longer bonds. Of the couplings, 1 is too small to tell from none, and taken as none. The model lacks a coupling between spins two steps apart along a row of neighbours, at 8.5 Å, which no order in a merely doubled cell can show. The fit misses the energies by 0.03 meV per spin, where those energies span 0.71 meV per spin. So large a misfit could hide weak couplings that matter, so the results are rough.", "All of one atom's couplings add up to: Gd +0.79 meV. In such a sum each counts as positive where it favours this order. In the model, parallel spins lie 0.67 meV per spin above this order, with the structure held.", "In the model this order is stable against every small turn, so no spiral, canting or other order lies lower. But the coupling that the model lacks, two steps along a row, can turn such an order into a spiral, and usually lowers the ordering temperature. So a spiral isn't ruled out for the crystal.", "In one direction its order has next to no stiffness, since its layers or chains are hardly coupled or since couplings cancel, and a lone layer or chain of such spins never quite orders. So the Monte Carlo's figure is only an estimate: the temperature at which the order spreads across the finite sample that was simulated, or across one of its layers. Whether and where the real crystal orders would depend on its anisotropy and on quantum fluctuations, which are left out.", "The magnons are from linear spin-wave theory without anisotropy. The long waves' speed in the slowest direction couldn't be settled.", "The remaining notes are on the crystal's structure and ground state.", "The magnetic order is undecided, since the lowest states are too close to rank with confidence.", "The gap depends on the order: in r²SCAN+rVV10 and on the same k-points, another state, with a net moment of 7.0 μB per formula unit, has a gap that is 0.18 eV narrower."]}, "run_times": {"this_property": ["r²SCAN+rVV10 single point, 12 runs (spin-polarised): from 18 s (12 atoms, 81 k-points) to 72 s (24 atoms, 36 k-points) on 16 vCPUs (Intel Xeon), summing to 7.5 min.", "UppASD, classical Heisenberg Monte Carlo temperature scan with the model's ground state and spin waves (2 spins and 8 couplings per cell, supercells of some thousands of spins): 43 s on 16 vCPUs (AMD EPYC).", "Together these used 2.2 vCPU-hours."]}}